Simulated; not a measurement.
{"molecule": "PMe2(NiPr2)", "what": "The cross section and rate for the ionisation of (diisopropylamino)dimethylphosphine by electrons, with its polarisability, in the gas", "formula": "C8H20NP", "ligands": {"Me": "methyl", "NiPr2": "diisopropylamido"}, "about": "Each species is calculated as one molecule in vacuum, in its lowest form found. Molecules are chosen to fill series, and some have never been made.", "series": ["The ions of MMe2(NiPr2), in the gas", "The ions of P(NiPr2)X2, in the gas", "The ions of PMe2X, in the gas"], "method": {"structure": "The lowest form found of the neutral, a singlet, from starts that the learned potential OrbMol-v2 proposed. It was relaxed in ωB97X-D3(BJ), in PySCF.", "cross_section": "The binary-encounter-Bethe (BEB) model of Kim and Rudd (Phys. Rev. A 50, 3954), a formula with no fitted constant, on the binding and kinetic energies of Hartree–Fock orbitals from PySCF 2.15.1. Those are in def2-TZVP. The level with the largest share (98%) of the orbital that ωB97X-D3(BJ)'s ion lacks is moved to ωB97M-V's vertical ionisation energy, as is any that lies above that, and the others keep Hartree–Fock's energies, which are often too deep. The rates depend strongly on those levels, so they're rougher than the peak. It's the total over all the ions that a collision gives, but leaves out excitation followed by autoionisation. Orbitals of like energies are listed together. Atoms beyond Ne have that basis uncontracted, and SBKJC core potentials, after Huo and Kim (Chem. Phys. Lett. 319, 576). Ionisation from those cores is left out.", "on_G₀W₀'s_levels": "The same sum, on ωB97X-D3(BJ)'s orbitals in that basis, with their binding energies from PySCF's G₀W₀ (density-fitted, by analytic continuation), and with no level moved. Each estimates a band of the photoelectron spectrum, without spin–orbit coupling, though beyond about 20 eV a real band often breaks up into satellites. Levels that DFT puts deeper than 40 eV only keep DFT's energies, and are marked so. A level's make-up is Löwdin's, in the free atoms' orbitals.", "dipole_and_polarisability": "ωB97M-V without its VV10 term, in PySCF, with all electrons in x2c-TZVPPall and diffuse functions. The polarisability is the electronic part alone, from the dipole in small static fields."}, "checks_against_measurements": ["On 13 measured peak cross sections of main-group molecules (etchants, CO2 and halides of Si, Ga, Ge and Sn), BEB on Hartree–Fock's levels is off by a mean of 1.54 Å² (20.6%), and it misses the limits that were set beforehand (20% in values, 50% in their differences, and 85% of those with the right sign). Its mean signed error is -9.8%, and its largest is 3.71 Å². Its differences between related molecules are 38% off, and 10 of the 11 that are clearly not zero have the right sign. On those 13, BEB on G₀W₀'s levels is off by 22.7%, and misses the limits too. On 7 more (alcohols, oxides of nitrogen and C2H2), which are too few to judge, the two are off by 12.5% and 20.6%, or 16.1% and 19.5% with a rough value for SiMe4.", "The rates, and the cross sections away from the peak, aren't checked.", "On 240 measured photoelectron bands up to 20 eV, of 50 small closed-shell molecules with no metal (matched in order), G₀W₀ is off by a mean of 0.24 eV (1.6%) and at most 1.0 eV, which passes the limit of 3% that was set beforehand. On 58 measured first bands of closed shells, many with heavy atoms, G₀W₀ is off by a mean of 0.15 eV (1.3%) and at most 0.5 eV, which passes the limit of 3% that was set beforehand. Radicals' aren't checked.", "On 16 measured polarisabilities (of hydrides, halides, three metallocenes and OsO4), ωB97M-V is off by a mean of 0.31 Å³ (3.6%), which passes the limit of 6% that was set beforehand, as do its trends. It had no case like this one, so this counts as unchecked."], "vertical_ionisation_energy_eV": {"ωB97M-V": 7.77, "PBE0-D3(BJ)": 7.56, "r²SCAN-D4": 7.45, "B2GP-PLYP-D3(BJ)": 7.73}, "Hartree–Fock_orbitals_[binding_eV,kinetic_eV,electrons]": [[8.7, 22.2, 2], [9.3, 46.4, 2, "moved to the ionisation energy"], [12.2, 34.2, 2], [12.5, 30.1, 2], [12.8, 33.4, 4], [13.8, 31.8, 6], [14.4, 27.4, 4], [14.8, 26.6, 4], [15.2, 26.9, 4], [15.7, 25.2, 4], [15.9, 27.1, 2], [16.3, 28.7, 2], [17.0, 26.2, 2], [17.7, 25.9, 2], [18.8, 30.8, 2], [21.5, 31.3, 2], [22.2, 35.0, 2], [25.2, 34.4, 6], [26.3, 35.7, 2], [27.6, 31.0, 2], [28.8, 36.1, 2], [33.0, 43.0, 2], [305.4, 435.9, 16], [422.6, 601.8, 2]], "BEB_cross_section_Å²": {"8 eV": 0.0406, "10 eV": 0.711, "12 eV": 1.52, "15 eV": 3.55, "20 eV": 9.53, "30 eV": 18.5, "50 eV": 25.9, "70 eV": 27.5, "100 eV": 26.6, "200 eV": 21.0, "500 eV": 12.2, "1000 eV": 7.37}, "its_peak": {"eV": 74, "Å²": 27.5}, "BEB_rate_coefficient_for_Maxwellian_electrons_m³_per_s": {"kT = 2 eV": {"value": 9e-16, "with_the_methods'_highest_and_lowest_ionisation_energies": [9e-16, 1e-15]}, "kT = 3 eV": {"value": 6e-15, "with_the_methods'_highest_and_lowest_ionisation_energies": [6e-15, 6.4e-15]}, "kT = 5 eV": {"value": 3.6e-14, "with_the_methods'_highest_and_lowest_ionisation_energies": [3.6e-14, 3.7e-14]}, "kT = 10 eV": {"value": 1.9e-13, "with_the_methods'_highest_and_lowest_ionisation_energies": [1.9e-13, 1.9e-13]}}, "on_G₀W₀'s_levels": {"G₀W₀_levels_[binding_eV,kinetic_eV,electrons,make-up]": [[8.1, 47.8, 2, "65% N 2p, 24% C 2p"], [8.4, 23.2, 2, "62% P 3p"], [11.4, 34.6, 2, "48% C 2p, 35% H 1s"], [11.6, 30.5, 2, "62% C 2p"], [12.0, 33.9, 4, "64% C 2p, 31% H 1s"], [12.8, 31.8, 4, "53% C 2p, 30% H 1s"], [12.8, 34.1, 2, "53% C 2p, 30% H 1s"], [13.6, 28.1, 6, "61% C 2p, 37% H 1s"], [14.1, 27.2, 4, "64% C 2p, 30% H 1s"], [14.3, 27.5, 2, "57% C 2p, 36% H 1s"], [14.6, 25.7, 4, "58% C 2p, 31% H 1s"], [14.9, 28.2, 4, "61% C 2p, 23% H 1s"], [15.7, 26.8, 2, "61% C 2p, 21% H 1s"], [16.3, 26.4, 2, "58% C 2p"], [17.1, 32.3, 2, "47% C 2p, 23% H 1s"], [19.2, 31.7, 2, "22% C 2p, 21% N 2p"], [19.8, 35.7, 2, "29% C 2s, 28% H 1s"], [22.2, 35.3, 6, "50% C 2s, 34% H 1s"], [22.9, 37.6, 2, "42% C 2s, 28% H 1s"], [23.8, 30.1, 2, "42% C 2s, 22% H 1s"], [24.9, 37.0, 2, "60% C 2s, 21% H 1s"], [27.9, 43.1, 2, "39% N 2s, 29% C 2s"], [279.4, 435.5, 16, "99% C 1s", "DFT's"], [391.6, 601.3, 2, "100% N 1s", "DFT's"]], "BEB_cross_section_Å²": {"10 eV": 0.73, "12 eV": 1.63, "15 eV": 4.65, "20 eV": 11.7, "30 eV": 21.7, "50 eV": 29.5, "70 eV": 30.9, "100 eV": 29.7, "200 eV": 23.1, "500 eV": 13.4, "1000 eV": 8.04}, "its_peak": {"eV": 70, "Å²": 30.9}, "BEB_rate_coefficient_for_Maxwellian_electrons_m³_per_s": {"kT = 2 eV": 1e-15, "kT = 3 eV": 7.2e-15, "kT = 5 eV": 4.4e-14, "kT = 10 eV": 2.2e-13}, "agreement": "Its first level, at 8.07 eV, is 4% above ωB97M-V's vertical ionisation energy. Its peak is 12% above that on Hartree–Fock's levels, and its rate at kT = 3 eV is 20% above theirs."}, "in_ωB97M-V": {"dipole_moment_D": 1.35, "mean_polarisability_Å³": 20.0}, "atoms_in_ωB97X-D3(BJ)_Å": "P 0.000 0.000 0.000; C 0.045 -1.130 1.451; H -0.706 -1.935 1.404; H -0.136 -0.541 2.364; H 1.046 -1.579 1.528; C -1.784 0.444 0.046; H -1.977 1.043 0.951; H -2.025 1.064 -0.831; H -2.454 -0.430 0.061; C 0.908 0.558 -3.053; C 1.140 -0.780 -2.345; C 2.557 -0.880 -1.773; N 0.116 -1.045 -1.324; C -0.747 -2.212 -1.503; C -1.623 -2.099 -2.756; C 0.039 -3.527 -1.469; H -0.099 0.592 -3.495; H 1.648 0.716 -3.854; H 0.997 1.390 -2.336; H 1.034 -1.574 -3.101; H 2.718 -1.865 -1.308; H 3.314 -0.738 -2.562; H 2.715 -0.107 -1.004; H -1.428 -2.225 -0.638; H -2.216 -1.172 -2.728; H -1.015 -2.087 -3.675; H -2.315 -2.954 -2.828; H -0.641 -4.392 -1.531; H 0.618 -3.606 -0.536; H 0.743 -3.599 -2.314", "run_times": ["ωB97X-D3(BJ) relaxations of a neutral species, with its vibrations, and its single points in four functionals and with spin–orbit coupling, and its ions at that structure, its Hartree–Fock orbitals and its dipole in small fields, in PySCF (30 atoms): 1,037 s on 16 vCPUs (AMD EPYC).", "ωB97X-D3(BJ) single points of a neutral and its cation, with the neutral's Hartree–Fock orbitals and G0W0 levels, in PySCF (30 atoms): 276 s on 16 vCPUs (AMD EPYC)."]}